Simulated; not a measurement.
{"formula": "K2TiO3", "space_group": "Cmcm", "property": "refractive index and optical absorption", "method": {"name": "r²SCAN by independent particles, moved to HSE06's gap, without excitons, local fields, phonons or spin–orbit coupling", "program": "dft", "known_error": "In our tests on 54 crystals with direct gaps over 1.2 eV, it missed the refractive index measured below the gap by 3% on average, while Abbe numbers were about a quarter too high, and absorption near the edge was often only half the measured."}, "notes": ["The onsets share the error of HSE06's gap. In our tests on 35 oxides of early transition metals to which it gave over 4 eV, HSE06's gap was always wider than the measured one, mostly an edge of absorption, by 1.0 eV on average.", "Coordinates of k are in the reciprocal axes of the conventional cell.", "The remaining notes are on the crystal's structure and ground state.", "In a wide-gap oxide of Ti, V, Nb, Ta, Mo or W, the gap in r²SCAN is typically 0 to 15% below the measured edge of absorption, by our tests."], "structure": {"cell": {"a": 10.029, "b": 6.955, "c": 5.446}, "sites": [["K", "8g", 0.1624, 0.1482, 0.25], ["Ti", "4c", 0, 0.5852, 0.25], ["O", "4c", 0, 0.8379, 0.25], ["O", "8e", 0.3737, 0, 0]], "relaxed_in": "r²SCAN", "starting_structure": "a calculated one from the Materials Project"}, "values": {"refractive_index_at_long_wavelengths": 1.78, "electronic_permittivity": 3.18, "refractive_index_at_589_nm": 1.81, "refractive_index_at_589_nm_by_polarisation": {"along a": 1.77, "along b": 1.84, "along c": 1.83}, "birefringence_at_long_wavelengths": 0.067, "birefringence_at_589_nm": 0.071, "abbe_number": 36, "onset_of_direct_absorption_at_1_per_μm_eV": 5.23, "onset_above_band_gap_eV": 0.03, "onset_of_direct_absorption_at_10_per_μm_eV": 5.46, "direct_absorption_at_589_nm_per_μm": 0, "efficiency_of_an_ideal_solar_cell_0.5_μm_thick_by_direct_absorption_percent": 0.0}, "ground_state": {"method": "r²SCAN", "program": "dft", "energy_above_hull_meV_per_atom": 0, "magnetic_order": "none"}, "notes_on_the_results": {"notes": ["Every transition is moved up by 1.21 eV, which makes the least direct gap 5.19 eV, as in HSE06. That is also its band gap.", "The transition across r²SCAN's least direct gap, at the zone-boundary point k = (1, 0, 0), is weak: its Kane energy 2|p|²/m is 0.42 eV, as a mean over polarisations (0.00 along a, 0.00 along b and 1.3 along c). The first transition at that point whose mean Kane energy is 1 eV or more lies 1.05 eV higher.", "Some polarisation reaches 1 per μm at 5.19 eV, and at 6.11 eV all of them do, a spread of 0.92 eV. By axis, it is first reached at 5.39 eV along a, 6.11 eV along b and 5.19 eV along c.", "Up to 12 eV, the mean ε₂, smoothed, has 5 peaks, of which the lowest in energy and the most prominent are 1.2 at 5.9 eV, 4.7 at 7.2 eV, 5.8 at 8.6 eV and 3.6 at 10.7 eV."]}, "run_times": {"this_property": ["HSE06 single point with band energies (12 atoms, 36 k-points, bands at 5 k-points): 17 s on 16 vCPUs (AMD EPYC).", "r²SCAN single point with independent-particle optics, 2 runs (12 atoms, 105 k-points): 12 s (1 k-point for the optics, 33 empty bands) and 2.1 min (50 empty bands) on 4 vCPUs (AMD EPYC).", "Together these used 14 vCPU-minutes."]}}